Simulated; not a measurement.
{"title": "an adsorbed TiI taking I from the terrace, and leaving as TiI₂, on Ti(0001) with 1 I on the cell's terrace", "sort": "a metal adatom's uptake of a ligand, and its desorption", "process": "chemical etching, by neutral molecules or atoms in a vacuum, with no ions, light or solvent", "equation": "*TiI + *I → TiI₂(g)", "notation": "A star marks an atom or group that is bound to the metal, and (g) one molecule in the gas. The adatom is written with every ligand that touches it, whether or not that also touches the terrace.", "surface": "Ti(0001), with one Ti adatom as *TiI, and 1 further I on the terrace in each cell (0.8 per nm²). A learned potential relaxed 240 arrangements, and DFT 3 of the lowest that have just those ligands on the adatom, a further I near it and a whole terrace. The lowest that kept those ligands and the terrace in DFT is used, and another form may be lower.", "series": [{"series": "A metal's adatom takes a ligand from the terrace and desorbs (the element that it takes: I; the atoms of that element that it already has: 1; its other ligands, which are O atoms: 0; the atoms of that element on the cell's terrace: 1)", "what_changes": "the metal and its face", "here": "Ti on Ti(0001)"}, {"series": "A metal's adatom takes a ligand from the terrace and desorbs (the metal and its face: Ti on Ti(0001); the atoms of that element that it already has: 1; its other ligands, which are O atoms: 0; the atoms of that element on the cell's terrace: 1)", "what_changes": "the element that it takes", "here": "I"}, {"series": "A metal's adatom takes a ligand from the terrace and desorbs (the metal and its face: Ti on Ti(0001); the element that it takes: I; its other ligands, which are O atoms: 0; the atoms of that element on the cell's terrace: 1)", "what_changes": "the atoms of that element that it already has", "here": 1}, {"series": "A metal's adatom takes a ligand from the terrace and desorbs (the metal and its face: Ti on Ti(0001); the element that it takes: I; the atoms of that element that it already has: 1; its other ligands, which are O atoms: 0)", "what_changes": "the atoms of that element on the cell's terrace", "here": 1}], "method": {"slab": "The slab was cut from the bulk crystal, with 4 atomic layers. The lowest 2 are held at the bulk's places. For this record DFT relaxed all but the 32 held atoms of the slab's 67 (Ti₆₅I₂), in a periodic cell of 11.71 by 11.71 Å at 120° (1.19 nm²) that is 22.5 Å high.", "dft": "Plane-wave PAW DFT, with a cutoff of 510 eV (around which the plane waves fade out), a 3×3 mesh of k-points centred on Γ, Gaussian smearing of 0.2 eV and a dipole correction. Each gas is one molecule in a box, at the same cutoff. Structures were converged on r²SCAN+rVV10's own forces, to 0.03 eV/Å unless a doubt says otherwise, by our optimiser, in which a learned potential only chooses the next point. Each energy is then a single point with a search for lower electronic states, magnetic ones included. That search keeps the metal's magnetic order.", "search": "Paths were searched with the potential PET-MAD (PET-MAD-S 1.6, learned from r²SCAN without spin), with D3(BJ) added. From 2 choices of reacting atoms it relaxed 96 poses with the bonds half made, tried to climb from 4 of them to saddles, and drove the bonds from 10 other starts, and found 14 paths, repeats included. The choices were of these sorts: with I pulled along the terrace; with I pulled off the terrace. 3 of the lowest paths were then tried in DFT. The record gives the lowest, preferring those without side reactions. Each saddle has a negative curvature in DFT, and was followed down on both sides. A lower path, or another reaction altogether, may exist. Beside those counts, a second search from 23 new starts, with another learned potential, offered DFT one further path. Lastly, a learned potential tried 54 hops, turns and uptakes, in search of a lower route, with any minima that the terrace's symmetry or an exchange of like atoms relates taken as one. That gave none.", "zero_point_terms": "They are harmonic, from the vibrations of 8 atoms at and around the reacting bonds, with all the others held.", "warnings": "The optimiser's points go through the program's interface for dynamics, which can warn of a trajectory's energy whenever the search jumps to an unrelated structure. A real change of electronic state at a given structure shows against its single point, and is then listed as a doubt."}, "known_errors": ["This sort of step hasn't been checked against measurements. In a related check of 14 measured bonds of H, O, Cl and I atoms to metals, r²SCAN+rVV10 overbound by a mean 12% (28% in the four with a halogen), where RPBE erred by 5%.", "In 25 such steps whose site and path were searched again, from other seeds and harder, the barrier moved by a mean 0.09 eV (16%). It fell by 0.1 to 0.2 eV in four, and rose by 0.1 to 0.5 eV in six. ", "Energies are electronic ones, extrapolated to no smearing, with no zero-point, thermal or entropy terms and no spin–orbit coupling. They hold for this slab and coverage, and the slab's size wasn't varied for this case.", "The adatom stands for one that a step edge, an ion or earlier etching has supplied, and the cost of making it isn't included. Real metals often etch through a thicker reacted layer, or as dimers and trimers, which weren't calculated."], "doubts": ["The leaving molecule has an open shell, for which semilocal DFT without spin–orbit coupling is less sure. That bears only on the energies to the gas."], "reacting_bonds": {"mechanism_searched": "The adatom binds one more I, which may also stay bound to the terrace. The path ends at the adsorbed TiI₂, if that has a minimum, and the desorption is then given only as an energy.", "bonds_to_form": ["Ti65–I67"], "bonds_free_to_break_or_stay": ["Ti64–I67", "Ti60–I67"]}, "outcome": "One saddle was found on the path. The step's largest rise is from the surface before the step to the products apart. The barrier's saddle is that of the approach across the terrace, with the new bond's atoms still 3.9 Å apart. At the path's end the new ligand is on 3 terrace atoms.", "values": [{"quantity": "barrier", "definition": "The energy of the saddle less that of the surface before the step.", "eV": {"r²SCAN+rVV10": 0.1, "rev-vdW-DF2": 0.07, "RPBE": 0.09}, "agreement": "The slab's 2 methods with dispersion span 0.03 eV.", "zero_point_term_to_add_eV": {"r²SCAN+rVV10": -0.01}}, {"quantity": "reverse barrier", "definition": "The energy of the saddle less that of the path's end.", "eV": {"r²SCAN+rVV10": 0.06, "rev-vdW-DF2": 0.08, "RPBE": 0.09}, "agreement": "The slab's 2 methods with dispersion span 0.02 eV.", "zero_point_term_to_add_eV": {"r²SCAN+rVV10": 0.0}}, {"quantity": "largest rise", "definition": "Each method's own largest rise from one state to a later one, between the reactants and the products, among the states that it calculated. In r²SCAN+rVV10 it's from the surface before the step to the products apart.", "eV": {"r²SCAN+rVV10": 5.09, "rev-vdW-DF2": 5.44, "RPBE": 4.01}, "agreement": "The slab's 2 methods with dispersion span 0.35 eV, or 7% of r²SCAN+rVV10's value.", "zero_point_term_to_add_eV": {"r²SCAN+rVV10": -0.03}}, {"quantity": "reaction energy", "definition": "The energy of the products apart less that of the surface before the step. It's negative where the step releases energy. The surface after was relaxed from this path's end, and may not be in its lowest form.", "eV": {"r²SCAN+rVV10": 5.09, "rev-vdW-DF2": 5.42, "RPBE": 4.0}, "agreement": "The slab's 2 methods with dispersion agree on the sign, and span 0.33 eV, or 6% of r²SCAN+rVV10's value. RPBE, without dispersion, has the same sign as r²SCAN+rVV10.", "zero_point_term_to_add_eV": {"r²SCAN+rVV10": -0.03}}, {"quantity": "reaction energy before anything leaves", "definition": "The energy of the path's end less that of the surface before the step. The path's end may not be the adsorbed product's lowest form.", "eV": {"r²SCAN+rVV10": 0.03, "rev-vdW-DF2": -0.01, "RPBE": -0.01}, "agreement": "The slab's 2 methods with dispersion lie on both sides of zero, and span 0.04 eV.", "zero_point_term_to_add_eV": {"r²SCAN+rVV10": 0.0}}, {"quantity": "desorption energy of what leaves", "definition": "The energy of the products apart less that of the path's end. It includes the surface's relaxation afterwards, and no barrier to it was searched for. The path's end may not be the adsorbed product's lowest form.", "eV": {"r²SCAN+rVV10": 5.06, "rev-vdW-DF2": 5.44, "RPBE": 4.01}, "agreement": "The slab's 2 methods with dispersion agree on the sign, and span 0.38 eV, or 8% of r²SCAN+rVV10's value. RPBE, without dispersion, has the same sign as r²SCAN+rVV10.", "zero_point_term_to_add_eV": {"r²SCAN+rVV10": -0.03}}], "rate_constants": {"about": "log₁₀ of rates in s⁻¹ over one saddle at one site, by harmonic transition-state theory. Each takes its method's energies, and r²SCAN+rVV10's quantum vibrations of the atoms that the zero-point terms cover, with those under 50 cm⁻¹ raised to that. The spread is that of the methods with dispersion. It isn't the whole error, since tunnelling, other paths, anharmonic motion and the other atoms' entropy are left out. None is given where a barrier is too low for the theory, or from a molecule that the method binds by under 3kT. They haven't been checked against measurements, and aren't rates of growth or etching.", "tables": [{"of": "From the surface before the step over the saddle. The products lie above this saddle, so the whole step can be far slower.", "rates": [{"celsius": 25, "log10_per_second": {"r²SCAN+rVV10": 10.6, "rev-vdW-DF2": 11.2, "RPBE": 10.8}, "spread_in_decades": 0.6}, {"celsius": 250, "log10_per_second": {"r²SCAN+rVV10": 11.3, "rev-vdW-DF2": 11.7, "RPBE": 11.5}, "spread_in_decades": 0.4}, {"celsius": 600, "log10_per_second": {"r²SCAN+rVV10": 11.7, "rev-vdW-DF2": 11.9, "RPBE": 11.8}, "spread_in_decades": 0.2}]}, {"of": "Backwards from the path's end over the saddle.", "rates": [{"celsius": 25, "log10_per_second": {"r²SCAN+rVV10": 11.2, "rev-vdW-DF2": 11.0, "RPBE": 10.7}, "spread_in_decades": 0.2}, {"celsius": 250, "log10_per_second": {"r²SCAN+rVV10": 11.7, "rev-vdW-DF2": 11.6, "RPBE": 11.4}, "spread_in_decades": 0.1}, {"celsius": 600, "log10_per_second": {"r²SCAN+rVV10": 12.0, "rev-vdW-DF2": 11.9, "RPBE": 11.8}, "spread_in_decades": 0.1}]}]}, "notes": ["A separate search found no form of the adsorbed product that lies more than 0.05 eV below the path's end in r²SCAN+rVV10.", "rev-vdW-DF2's values are less sure, since the program warned of the surface before the step, the saddle, the path's end and the surface after the step (unconfirmed state).", "In rev-vdW-DF2 the atoms' moments differ much from r²SCAN+rVV10's in the surface before the step, the saddle, the path's end and the surface after the step.", "In RPBE the atoms' moments differ much from r²SCAN+rVV10's in the surface before the step, the saddle, the path's end and the surface after the step."], "states": {"about": "All of these are r²SCAN+rVV10's, unless a key names another method. An atom's number is its place in the cell, and a bonded neighbour is any atom within about 1.3 times the sum of the covalent radii, which at a saddle can be a mere contact. Energies count from the surface before the step, with any arriving gas far away. An imaginary wavenumber is from DFT's curvature along a direction that the optimiser's model gave, so its size is a lower limit. Bader's charges are left out where their basins were doubtful, and on a slab with covalent bonds between like atoms, where their signs can mislead. Löwdin's are on another scale, and are too positive by the electrons that their orbitals miss, as their mean shows. Atoms' moments are Hirshfeld's. Where a molecule has no bound empty level, its LUMO is a state of its box. A d band's centre is taken from 10 eV below the Fermi level to 5 eV above. The dipole is the whole cell's, and is positive where its positive end is on top.", "in_order": [{"state": "the surface before the step", "is": "a minimum", "energy_eV": 0.0, "lengths_Å": {"Ti65–I67": 4.54, "Ti64–I67": 2.87, "Ti60–I67": 2.87}, "bonded_neighbours_Å": {"Ti60": "9 Ti at 2.80 to 3.11, I67 2.87", "Ti64": "9 Ti at 2.78 to 3.06, I67 2.87", "Ti65": "Ti58 2.32, Ti53 3.10, Ti54 3.12, Ti59 3.34, Ti57 3.37, I66 2.97", "I67": "Ti64 2.87, Ti60 2.87, Ti59 2.88"}, "loewdin_charges_e": {"Ti60": 0.26, "Ti64": 0.23, "Ti65": 0.3, "I67": -0.23, "mean of all atoms": 0.17}, "moments_muB": {"cell": 7.16, "Ti60": -1.27, "Ti64": -1.2, "Ti65": 1.47, "I67": -0.17}, "work_function_eV": 3.69, "d_band_centres_from_the_fermi_level_eV": {"Ti60": 0.95, "Ti64": 0.95, "Ti65": 1.22}, "cell's_moment_by_method_muB": {"r²SCAN+rVV10": 7.2, "rev-vdW-DF2": 12.0, "RPBE": 7.8}, "dipole_e_Å": 0.26}, {"state": "the path's start", "is": "a minimum", "energy_eV": 0.0, "lengths_Å": {"Ti65–I67": 4.55, "Ti64–I67": 2.87, "Ti60–I67": 2.88}}, {"state": "the saddle", "is": "a saddle", "energy_eV": 0.1, "lengths_Å": {"Ti65–I67": 3.9, "Ti64–I67": 2.83, "Ti60–I67": 3.59}, "angles_deg": {"Ti64–I67–Ti65": 113, "Ti60–I67–Ti65": 109}, "imaginary_wavenumber_per_cm": 26, "bonded_neighbours_Å": {"Ti60": "9 Ti at 2.80 to 3.06", "Ti64": "9 Ti at 2.75 to 3.17, I67 2.83", "Ti65": "Ti58 2.30, Ti53 3.09, Ti54 3.12, Ti59 3.33, Ti57 3.34, I66 2.98", "I67": "Ti64 2.83, Ti59 2.85, Ti63 3.06"}, "loewdin_charges_e": {"Ti60": 0.25, "Ti64": 0.21, "Ti65": 0.32, "I67": -0.23, "mean of all atoms": 0.17}, "moments_muB": {"cell": 7.05, "Ti60": -1.41, "Ti64": -1.13, "Ti65": 1.41, "I67": -0.14}, "work_function_eV": 3.7, "dipole_e_Å": 0.26, "other_bonds_since_the_reactants": "Ti63–I67 formed"}, {"state": "the path's end", "is": "a minimum", "energy_eV": 0.03, "lengths_Å": {"Ti65–I67": 2.94, "Ti64–I67": 3.14, "Ti60–I67": 4.29}, "bonded_neighbours_Å": {"Ti60": "9 Ti at 2.76 to 3.05", "Ti64": "9 Ti at 2.80 to 3.02, I67 3.14", "Ti65": "Ti58 2.29, Ti54 3.04, Ti59 3.04, Ti53 3.35, Ti63 3.36, I67 2.94, I66 2.94", "I67": "Ti63 2.90, Ti59 2.91, Ti65 2.94, Ti64 3.14"}, "loewdin_charges_e": {"Ti60": 0.21, "Ti64": 0.24, "Ti65": 0.39, "I67": -0.21, "mean of all atoms": 0.17}, "moments_muB": {"cell": 6.36, "Ti60": -1.49, "Ti64": -1.3, "Ti65": 1.02, "I67": -0.13}, "work_function_eV": 3.73, "dipole_e_Å": 0.23, "other_bonds_since_the_reactants": "Ti63–I67 formed"}, {"state": "the surface after the step", "is": "a minimum", "bonded_neighbours_Å": {"Ti60": "9 Ti at 2.77 to 2.93", "Ti64": "9 Ti at 2.77 to 2.93"}, "loewdin_charges_e": {"Ti60": 0.2, "Ti64": 0.2, "mean of all atoms": 0.18}, "moments_muB": {"cell": 0.58, "Ti60": -1.5, "Ti64": -1.5}, "work_function_eV": 4.06, "cell's_moment_by_method_muB": {"r²SCAN+rVV10": 0.6, "rev-vdW-DF2": 13.9, "RPBE": 1.9}, "dipole_e_Å": 0.01}, {"state": "the leaving gas", "is": "a molecule of TiI₂", "lengths_Å": {"Ti65–I67": 2.59}, "bonded_neighbours_Å": {"Ti65": "I67 2.59, I66 2.59", "I67": "Ti65 2.59"}, "bader_charges_e": {"Ti65": 1.23, "I67": -0.62}, "loewdin_charges_e": {"Ti65": 0.87, "I67": -0.38, "mean of all atoms": 0.04}, "moments_muB": {"molecule": 2.0, "Ti65": 2.05}, "homo_lumo_gap_eV": {"r²SCAN+rVV10": 1.52}}]}, "structures": {"about": "Positions in Å of the reacting groups and the atoms that hold them, with the vacuum along +z. The minima and saddles are r²SCAN+rVV10's. The slab is periodic in its plane, so two bonded atoms may be printed a cell apart.", "the path's start": "Ti49 1.49 0.86 13.00; Ti53 4.49 0.91 13.05; Ti54 3.04 3.43 13.04; Ti57 7.26 0.93 13.00; Ti58 5.85 3.36 12.55; Ti59 4.43 5.78 13.06; Ti60 2.91 8.48 13.09; Ti63 7.31 5.81 13.04; Ti64 5.90 8.47 12.98; Ti65 5.59 3.18 14.84; I66 3.05 1.76 15.43; I67 4.49 7.57 15.31", "the saddle": "Ti49 1.49 0.88 13.02; Ti53 4.51 0.89 13.05; Ti54 3.03 3.40 13.04; Ti57 7.28 0.93 13.01; Ti58 5.84 3.36 12.52; Ti59 4.41 5.73 13.01; Ti60 2.99 8.44 13.08; Ti63 7.24 5.84 13.18; Ti64 5.94 8.50 12.94; Ti65 5.60 3.20 14.81; I66 3.07 1.75 15.43; I67 5.43 7.06 15.32", "the path's end": "Ti49 1.50 0.85 13.04; Ti53 4.48 0.90 13.08; Ti54 3.05 3.44 13.00; Ti57 7.27 0.93 13.04; Ti58 5.83 3.39 12.54; Ti59 4.40 5.78 13.00; Ti60 2.94 8.45 12.99; Ti63 7.32 5.82 13.08; Ti64 5.86 8.42 13.04; Ti65 5.50 3.59 14.80; I66 3.17 1.90 15.47; I67 5.79 6.44 15.47"}, "notes_on_the_results": {"doubts": ["This slab's lowest state is magnetic in r²SCAN+rVV10, and more weakly so in RPBE, which wasn't checked against a measurement."]}, "run_times": ["search for an adatom's site with the learned potential PET-MAD and D3(BJ), 2 runs (67 atoms): 454 to 518 s each on 16 vCPUs (AMD EPYC).", "r²SCAN+rVV10 relaxation, with the learned potential PET-MAD choosing the steps, 8 runs (64 to 67 atoms): 374 to 1,187 s each on 32 vCPUs (AMD EPYC, Intel Xeon).", "r²SCAN+rVV10 single point, with a search for lower electronic states, 11 runs (64 to 67 atoms): 225 to 1,156 s each on 32 vCPUs (AMD EPYC, AMD EPYC 9755, Intel Xeon).", "r²SCAN+rVV10 relaxations of a molecule in the DFT code, from several shapes and spins (3 atoms): 718 s on 8 vCPUs (Intel Xeon).", "search for the step's paths with the learned potential PET-MAD and D3(BJ) (67 atoms): 286 s on 16 vCPUs (AMD EPYC).", "starts for a second search with the learned potential PET-MAD and D3(BJ) (67 atoms): 163 s on 8 vCPUs (AMD EPYC).", "searches for saddles and their ends with a learned potential, and not DFT, 6 runs (67 atoms): 2 to 47 s each on one shared H100.", "single points on a second search's paths with the learned potential PET-MAD and D3(BJ) (67 atoms): 33 s on 4 vCPUs (AMD EPYC).", "r²SCAN+rVV10 search for saddles and their ends in the DFT code, with the learned potential PET-MAD choosing the steps (67 atoms): 4,771 s on 32 vCPUs (Intel Xeon).", "r²SCAN+rVV10 relaxation of a molecule in the DFT code, with the learned potential PET-MAD choosing the steps, 2 runs (3 atoms): 69 to 248 s each on 8 vCPUs (AMD EPYC).", "r²SCAN+rVV10 single point of a molecule in the DFT code, with a search for lower electronic states, 2 runs (3 atoms): 33 to 85 s each on 8 vCPUs (AMD EPYC).", "rev-vdW-DF2 single point of a molecule in the DFT code, with a search for lower electronic states (3 atoms): 37 s on 8 vCPUs (Intel Xeon).", "RPBE single point of a molecule in the DFT code, with a search for lower electronic states (3 atoms): 25 s on 8 vCPUs (Intel Xeon).", "rev-vdW-DF2 single point, with a search for lower electronic states, 2 runs (67 atoms): 585 to 1,071 s each on 32 vCPUs (AMD EPYC, Intel Xeon).", "RPBE single point, with a search for lower electronic states, 2 runs (67 atoms): 243 to 249 s each on 32 vCPUs (Intel Xeon).", "rev-vdW-DF2 single points on 3 structures in the DFT code, with a search for lower electronic states (67 atoms): 1,875 s on 32 vCPUs (AMD EPYC).", "RPBE single points on 3 structures in the DFT code, with a search for lower electronic states (67 atoms): 922 s on 32 vCPUs (Intel Xeon).", "r²SCAN+rVV10 force constants by finite differences in the DFT code, 4 runs (64 to 67 atoms): 1,012 to 3,883 s each on 32 vCPUs (AMD EPYC, Intel Xeon).", "r²SCAN+rVV10 force constants by finite differences in the DFT code (3 atoms): 290 s on 8 vCPUs (Intel Xeon).", "relaxations with a learned potential, and not DFT (67 atoms): 1 s on one shared H100."]}